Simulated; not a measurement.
{"formula": "Ba2MnSe3", "space_group": "Pnma", "property": "altermagnetism and spin splitting", "method": {"name": "r²SCAN+rVV10", "program": "dft", "known_error": "Its classing of a given order agreed with a second analysis for all 137 antiferromagnets in our tests, so it is as sure as the calculated order and structure."}, "notes": ["The remaining notes are on the crystal's structure and ground state.", "Without a U, the gap in r²SCAN+rVV10 of a compound with moments on an open d shell can be several times too narrow.", "r²SCAN+rVV10 can choose the wrong magnetic order, or give one to a crystal that really has none."], "values": {"is_altermagnet": false, "largest_spin_moment_within_a_sphere_μB": 4.2, "best_other_order_less_best_altermagnet_meV_per_magnetic_atom": -35}, "structure": {"cell": {"a": 9.117, "b": 4.46, "c": 17.721}, "sites": [["Ba", "4c", 0.0813, 0.25, 0.2129], ["Ba", "4c", 0.2436, 0.25, 0.9568], ["Mn", "4c", 0.1278, 0.25, 0.6336], ["Se", "4c", -0.0016, 0.25, 0.3996], ["Se", "4c", 0.1827, 0.25, 0.7731], ["Se", "4c", 0.3757, 0.25, 0.572]], "relaxed_in": "r²SCAN+rVV10", "starting_structure": "a measured one from the Crystallography Open Database"}, "ground_state": {"method": "r²SCAN+rVV10", "program": "dft", "energy_above_hull_meV_per_atom": 0, "magnetic_order": "antiferromagnetic"}, "notes_on_the_results": {"notes": ["In the calculated order, spins are opposed in all of the Mn–Mn pairs at 4.46 Å and in half at 5.73 Å. The real crystal's pattern can be another.", "It isn't an altermagnet, since a translation takes one spin's atoms to the other's, which makes the two spins' bands the same at every k-point. Of the orders that were searched, the best altermagnet lies 35 meV per Mn higher. That compares the best order of each sort on the structure and k-points of the search's rougher runs, and so leaves out what each gains by relaxing."]}}